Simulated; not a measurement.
{"series": "Exchange of I in ZnI2 with a co-reactant, in the gas", "what_changes": "the co-reactant", "about": "These values are gathered from the members' own records, and the series may have further members that aren't given here. A pair of members is compared in the methods that have both. The methods disagree on it if two put it in opposite orders, each by more than any stated margin, and it's otherwise too close to tell if one is within that margin. Signs are counted likewise. A percentage is null where the mean size is within the margin. Agreement between methods doesn't show that they're right.", "quantities": [{"quantity": "the reaction's enthalpy at 298 K, in kJ/mol", "methods_and_checks": ["Single points, in Gaussian bases, on PBE0-D3(BJ) structures, with shared vibrational and spin–orbit terms. CCSD(T) is in a triple-zeta basis, with MP2's correction to quadruple zeta. A member may never have been made. The check that follows covers only the members that are marked as within it. On 30 measured exchange enthalpies (nearly all the mean, per ligand, of replacing all of a centre's halides, methyls or hydrides with HF or water), ωB97M-V is off by a mean of 5 kJ/mol (11%), and passes the marks that were set beforehand."], "members": [{"member": "HF, which leaves F on the centre and gives H–I", "ωB97M-V": 79.8, "PBE0-D3(BJ)": 88.4, "r²SCAN-D4": 77.2, "ωB97M(2)": 84.5, "CCSD(T)": 83.4}, {"member": "NH3, which leaves NH2 on the centre and gives H–I", "ωB97M-V": 128.4, "PBE0-D3(BJ)": 133.8, "r²SCAN-D4": 127.7, "ωB97M(2)": 130.6, "CCSD(T)": 123.6}, {"member": "H2O, which leaves OH on the centre and gives H–I", "ωB97M-V": 110.1, "PBE0-D3(BJ)": 116.9, "r²SCAN-D4": 107.1, "ωB97M(2)": 111.7, "CCSD(T)": 107.7}, {"member": "H2S, which leaves SH on the centre and gives H–I", "ωB97M-V": 55.3, "PBE0-D3(BJ)": 55.6, "r²SCAN-D4": 53.0, "ωB97M(2)": 59.2, "CCSD(T)": 53.7}], "agreement": {"margin": 4.0, "all methods": {"on_each_member's_sign": {"agree": 4, "disagree": 0}, "on_each_pair's_order": {"agree": 6, "disagree": 0}}, "PBE0-D3(BJ) against ωB97M-V": {"on_each_member's_sign": {"agree": 4, "disagree": 0}, "on_each_pair's_order": {"agree": 6, "disagree": 0}, "mean_difference": 5.28, "mean_absolute_difference_as_percent_of_the_mean_size": 5.6, "mean_absolute_difference_in_changes_between_members_as_percent_of_their_mean_size": 10.5}, "r²SCAN-D4 against ωB97M-V": {"on_each_member's_sign": {"agree": 4, "disagree": 0}, "on_each_pair's_order": {"agree": 6, "disagree": 0}, "mean_difference": -2.15, "mean_absolute_difference_as_percent_of_the_mean_size": 2.3, "mean_absolute_difference_in_changes_between_members_as_percent_of_their_mean_size": 2.9}, "ωB97M(2) against ωB97M-V": {"on_each_member's_sign": {"agree": 4, "disagree": 0}, "on_each_pair's_order": {"agree": 6, "disagree": 0}, "mean_difference": 3.1, "mean_absolute_difference_as_percent_of_the_mean_size": 3.3, "mean_absolute_difference_in_changes_between_members_as_percent_of_their_mean_size": 4.4}, "CCSD(T) against ωB97M-V": {"on_each_member's_sign": {"agree": 4, "disagree": 0}, "on_each_pair's_order": {"agree": 6, "disagree": 0}, "mean_difference": -1.3, "mean_absolute_difference_as_percent_of_the_mean_size": 3.3, "mean_absolute_difference_in_changes_between_members_as_percent_of_their_mean_size": 10.4}}}, {"quantity": "the saddle point's enthalpy over the separate reactants at 298 K, in kJ/mol", "methods_and_checks": ["Single points, in Gaussian bases, on PBE0-D3(BJ) structures, with shared vibrational and spin–orbit terms. CCSD(T) is in a triple-zeta basis, with MP2's correction to quadruple zeta. A member may never have been made. The check that follows covers only the members that are marked as within it. A check on 9 measured activation energies (of β-hydride elimination from alkyls of B, Al and Ga, and of the decay of SiH4, Si2H6 and GeH4) missed its marks, as only 5 gave a saddle in PBE0. With ωB97M-V added for such saddles, 9 of the same cases give one, and ωB97M-V is off by a mean of 10 kJ/mol (6.3%), and most on Si2H6, whose saddle lies under its products. Its changes between like molecules are 83% off, and too few are clear for a verdict. Any complex of the two reactants isn't calculated here. Where a Lewis acid meets a base such as NH3 or H2O, the barrier from their complex can be higher by 100 kJ/mol or more."], "members": [{"member": "HF, which leaves F on the centre and gives H–I", "note": "In enthalpy the saddle lies below the separate products, so parting those takes more than this barrier.", "ωB97M-V": 61.5, "PBE0-D3(BJ)": 61.4, "r²SCAN-D4": 47.3, "ωB97M(2)": 66.0, "CCSD(T)": 62.9}, {"member": "H2O, which leaves OH on the centre and gives H–I", "note": "PBE0-D3(BJ) gave no saddle here that could be followed down to both sides, so for this barrier the structures and vibrations of the saddle and the reactants are ωB97M-V's. In enthalpy the saddle lies below the separate products, so parting those takes more than this barrier.", "ωB97M-V": 88.6, "PBE0-D3(BJ)": 85.3, "r²SCAN-D4": 74.4, "ωB97M(2)": 90.0, "CCSD(T)": 84.0}, {"member": "H2S, which leaves SH on the centre and gives H–I", "ωB97M-V": 57.9, "PBE0-D3(BJ)": 39.7, "r²SCAN-D4": 36.4, "ωB97M(2)": 61.3, "CCSD(T)": 53.2}], "agreement": {"margin": 4.0, "all methods": {"on_each_member's_sign": {"agree": 3, "disagree": 0}, "on_each_pair's_order": {"agree": 2, "disagree": 0, "too_close_to_tell": 1}}, "PBE0-D3(BJ) against ωB97M-V": {"on_each_member's_sign": {"agree": 3, "disagree": 0}, "on_each_pair's_order": {"agree": 2, "disagree": 0, "too_close_to_tell": 1}, "mean_difference": -7.2, "mean_absolute_difference_as_percent_of_the_mean_size": 10.4, "mean_absolute_difference_in_changes_between_members_as_percent_of_their_mean_size": 59.0}, "r²SCAN-D4 against ωB97M-V": {"on_each_member's_sign": {"agree": 3, "disagree": 0}, "on_each_pair's_order": {"agree": 2, "disagree": 0, "too_close_to_tell": 1}, "mean_difference": -16.6, "mean_absolute_difference_as_percent_of_the_mean_size": 24.0, "mean_absolute_difference_in_changes_between_members_as_percent_of_their_mean_size": 23.8}, "ωB97M(2) against ωB97M-V": {"on_each_member's_sign": {"agree": 3, "disagree": 0}, "on_each_pair's_order": {"agree": 2, "disagree": 0, "too_close_to_tell": 1}, "mean_difference": 3.1, "mean_absolute_difference_as_percent_of_the_mean_size": 4.5, "mean_absolute_difference_in_changes_between_members_as_percent_of_their_mean_size": 10.1}, "CCSD(T) against ωB97M-V": {"on_each_member's_sign": {"agree": 3, "disagree": 0}, "on_each_pair's_order": {"agree": 2, "disagree": 0, "too_close_to_tell": 1}, "mean_difference": -2.63, "mean_absolute_difference_as_percent_of_the_mean_size": 5.1, "mean_absolute_difference_in_changes_between_members_as_percent_of_their_mean_size": 19.9}}}]}